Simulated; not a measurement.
{"formula": "Mg2CrPt9", "space_group": "P4/mmm", "property": "plasma frequency and Fermi velocity", "method": {"name": "r²SCAN", "program": "The DFT code and BoltzTraP2 26.3.1", "known_error": "In our tests on 28 metals, its plasma frequencies missed the measured ones by 13% in the median and were mostly too high, most of all in the magnets Fe and FeSn, at 1.7 and 2.6 times the measured."}, "notes": ["BoltzTraP2 interpolated the bands from 4794 irreducible k-points. The sums over the Fermi surface are at 300 K, without spin–orbit coupling, averaged over magnetic domains. The plasma frequency is Drude's, unscreened. All electrons are taken to have one mean free path λ, which isn't calculated. Correlations that make electrons heavier are left out.", "These are the figures of the magnetic order that is given, and can change much with that order.", "The remaining notes are on the crystal's structure and ground state.", "r²SCAN can give a metal moments that are too large, or that the real one lacks, and can choose the wrong order."], "caution": "The crystal's structure or ground state is in some doubt; see the notes after the results.", "structure": {"cell": {"a": 3.925, "c": 11.714}, "sites": [["Mg", "2g", 0, 0, 0.3341], ["Cr", "1a", 0, 0, 0], ["Pt", "1c", 0.5, 0.5, 0], ["Pt", "2e", 0, 0.5, 0.5], ["Pt", "2h", 0.5, 0.5, 0.3321], ["Pt", "4i", 0, 0.5, 0.1631]], "relaxed_in": "r²SCAN", "starting_structure": "a calculated one from the Alexandria database"}, "values": {"plasma_frequency_eV": 3.71, "rms_fermi_velocity_1e5_m_per_s": 2.91, "resistivity_times_mean_free_path_1e-16_ohm_m2": 11.5, "lowest_plasma_frequency_eV": 3.29, "highest_plasma_frequency_eV": 3.9, "resistivity_times_mean_free_path_along_best_axis_1e-16_ohm_m2": 10.5, "resistivity_times_mean_free_path_along_worst_axis_1e-16_ohm_m2": 13.9}, "ground_state": {"method": "r²SCAN", "program": "dft", "energy_above_hull_meV_per_atom": 0, "magnetic_order": "antiferromagnetic"}, "notes_on_the_results": {"notes": ["The plasma frequency is 3.90 eV in the ab plane and 3.29 along c, with a root mean square of 3.71. On their own k-mesh, these sums have 0.93 states per eV and atom at the Fermi level.", "The resistivity times λ is 10.5 × 10⁻¹⁶ Ω m² in the ab plane and 13.9 along c, with a harmonic mean of 11.5.", "The remaining notes are on the crystal's structure and ground state.", "A non-collinear magnetic order, of which none was calculated, is likely to be lower."]}, "run_times": {"this_property": ["r²SCAN single point with band energies, 43 runs (24 atoms, 400 k-points, spin-polarised): from 74 s (bands at 49 k-points) to 3.9 min (bands at 160 k-points) on 16 vCPUs (AMD EPYC), summing to 1.7 h.", "BoltzTraP2, band interpolation and Boltzmann transport, 5 runs (24 atoms, 30 bands): from 5 s (49 irreducible k-points) to 24 s (1,808 irreducible k-points) on 4 vCPUs, summing to 50 s.", "BoltzTraP2, band interpolation and Boltzmann transport (24 atoms, 30 bands, 4,794 irreducible k-points): 1.7 min on 32 vCPUs (AMD EPYC).", "Together these used 29 vCPU-hours."]}}